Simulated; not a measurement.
{"guest": "Ti", "face": "Al₃Ta(110)", "about": "Ti in place of Ta, from the face inwards. That bears on whether it gathers at the face of a growing film of Al3Ta, or is buried in it. The face was cut from the crystal with a = 3.85, c = 8.55 Å, with Al outermost.", "method": "Plane-wave PAW DFT in VASP 6.6.1, with its usual datasets at 450 eV. rev-vdW-DF2 made the structures, from the proposals of the learned potential PET-MAD. RPBE, BEEF-vdW and r²SCAN+rVV10 are single points on those, with all lengths scaled to each one's own lattice. The face is an ideal one, in a small cell with no other defect, and energies are electronic unless they say otherwise. The slab is Al42Ta12, 10.8 Å thick with its lowest 18 atoms held, in a cell of 0.70 nm² by 24.4 Å. Its k-mesh is 3×3 for structures and 4×4 shifted for energies, which are extrapolated from a Gaussian smearing of 0.2 eV, and have a dipole correction. The slab's runs have no spin, and each state was tested for a magnet from one start in rev-vdW-DF2. Against rev-vdW-DF2's, lengths are +0.9% in RPBE, +0.2% in BEEF-vdW, -0.5% in r²SCAN+rVV10. The guest is counted from solid Ti, and the atom that it replaces from solid Ta, which needn't be in equilibrium with this compound.", "search": "One Ta atom was replaced in each of 2 of its planes. At each site, PET-MAD relaxed 32 starts up to 1.5 Å off the site, and DFT the lowest one or two that stayed within 2.4 Å of it and left the other atoms on theirs. Any structure in which whole planes of the film had slid was set aside, even if lower, since these values are for the unfaulted film. The guest may be lower between the atoms, on top of the face, or where a neighbour has filled the site, none of which is sought here, and nor is any barrier.", "known_errors": ["Our check against measurements, mostly quoted ones, had only lone atoms in pure metals, with no halogen and only two on a lattice site. It added the interstitials' zero-point energies. For the deepest H's energy against the enthalpy of solution in the bulk, in 14 cases (H), rev-vdW-DF2 was off by a mean 0.11 eV (24% of their mean size), and by 21% in the changes between them, which met our mark. The first figure is 42% in RPBE, 52% in BEEF-vdW and 23% in r²SCAN+rVV10. For the face's state against the deepest, beside the enthalpy of segregation, in 15 cases (C, S, Si and H), rev-vdW-DF2 was off by a mean 0.29 eV (23% of their mean size), and by 56% in the changes between them, which missed our mark. The first figure is 25% in RPBE, 25% in BEEF-vdW and 30% in r²SCAN+rVV10. Those on a lattice site were off by 0.70 eV (50%) and 0.75 eV (79%), against measurements that we had marked beforehand as weak.", "In random samples, the differences between a case's states and tops moved by a mean 0.01 eV (1% of their mean size) and at most 0.10 eV, in 174 cases, with two more k-points each way in rev-vdW-DF2. Lone atoms' formation energies then moved by a mean 0.01 eV (1% of their mean size) and at most 0.14 eV, in 171 cases. The Bader charges' grid wasn't tested.", "Our DFT code, a second code with its own datasets, differed on the energies between states and tops by a mean 0.02 eV (1% of their mean size) and at most 0.14 eV, in 122 cases, and in r²SCAN+rVV10 by a mean 0.02 eV (1% of their mean size) and at most 0.15 eV, in 122 cases. It didn't repeat the formation energies.", "On lattice sites, a larger slab moved those differences in rev-vdW-DF2 by a mean 0.11 eV (13% of their mean size) and at most 0.53 eV, in 18 cases, and the formation energies by a mean 0.09 eV (5% of their mean size) and at most 0.59 eV, in 20 cases.", "Between the atoms, a larger slab moved those differences in rev-vdW-DF2 by a mean 0.08 eV (4% of their mean size) and at most 0.37 eV, in 9 cases, and the formation energies by a mean 0.05 eV (4% of their mean size) and at most 0.20 eV, in 9 cases.", "With three times the starts, on the same potential, 1 of 119 states and 1 of 15 tops were new or over 0.05 eV lower."], "sites": [{"site_under_the_outermost_atoms_Å": 1.3, "the_guest_lies": "in the site", "formation_energy_eV": {"rev-vdW-DF2": -0.44, "RPBE": -0.36, "BEEF-vdW": -0.39, "r²SCAN+rVV10": -0.36, "range": "0.08 eV, 21% of their mean size", "signs": "agree"}, "energy_over_that_at_4.0_Å_eV": {"rev-vdW-DF2": -0.1, "RPBE": -0.07, "BEEF-vdW": -0.08, "r²SCAN+rVV10": -0.11, "range": "0.04 eV, of values near zero", "signs": "agree"}, "in_rev-vdW-DF2": {"move_off_the_site_Å": 0.05, "height_over_the_clean_face's_outermost_atoms_Å": -1.21, "nearest_neighbours_Å": {"Al": [2.7, 2.7, 2.73, 2.82, 2.82, 2.82, 2.82, 2.89, 2.9, 2.9, 2.9]}, "bader_charge_e": 0.82, "largest_move_of_a_film_atom_Å": 0.04, "it_and_its_neighbours_Å": "Ti 0.00 0.00 -1.21; Al 0.00 2.70 -1.06; Al 0.00 -2.70 -1.06; Al 0.00 0.00 -3.94; Al -2.14 1.36 0.01; Al -2.14 -1.36 0.01; Al 2.14 -1.36 0.02; Al 2.14 1.36 0.01; Al -2.13 -1.36 -2.63; Al -2.13 1.36 -2.63; Al 2.13 -1.36 -2.63; Al 2.13 1.36 -2.63"}}, {"site_under_the_outermost_atoms_Å": 4.0, "the_guest_lies": "in the site", "formation_energy_eV": {"rev-vdW-DF2": -0.34, "RPBE": -0.3, "BEEF-vdW": -0.31, "r²SCAN+rVV10": -0.25, "range": "0.09 eV, 30% of their mean size", "signs": "agree"}, "in_rev-vdW-DF2": {"move_off_the_site_Å": 0.0, "height_over_the_clean_face's_outermost_atoms_Å": -3.98, "nearest_neighbours_Å": {"Al": [2.7, 2.7, 2.7, 2.86, 2.86, 2.86, 2.86, 2.87, 2.87, 2.87, 2.87, 2.92]}, "bader_charge_e": 0.73, "largest_move_of_a_film_atom_Å": 0.02, "it_and_its_neighbours_Å": "Ti 0.00 0.00 -3.98; Al 0.00 -2.70 -3.97; Al 0.00 2.70 -3.97; Al 0.00 0.00 -6.68; Al -2.13 -1.36 -2.65; Al -2.13 1.36 -2.65; Al 2.13 1.36 -2.65; Al 2.13 -1.36 -2.65; Al 2.13 1.36 -5.34; Al -2.13 -1.36 -5.34; Al 2.13 -1.36 -5.34; Al -2.13 1.36 -5.34; Al 0.00 0.00 -1.06"}}], "run_times": ["rev-vdW-DF2 single points on a crystal at several volumes in VASP, 3 runs (1 to 4 atoms): 398 to 539 s each on 16 vCPUs (AMD EPYC).", "RPBE single points on a crystal at several volumes in VASP, 3 runs (1 to 4 atoms): 25 to 73 s each on 16 vCPUs (AMD EPYC).", "BEEF-vdW single points on a crystal at several volumes in VASP, 3 runs (1 to 4 atoms): 386 to 571 s each on 16 vCPUs (AMD EPYC).", "r²SCAN+rVV10 single points on a crystal at several volumes in VASP, 3 runs (1 to 4 atoms): 97 to 232 s each on 16 vCPUs (AMD EPYC).", "a search with the learned potential PET-MAD, 3 runs (54 atoms): 36 to 43 s each on 16 vCPUs (AMD EPYC).", "rev-vdW-DF2 relaxation of a slab in VASP, with the learned potential PET-MAD choosing the steps, 4 runs (54 atoms): 290 to 472 s each on 16 vCPUs (AMD EPYC, Intel Xeon).", "rev-vdW-DF2 single point on a slab in VASP, with Bader's charges by critic2, 3 runs (54 atoms): 364 to 737 s each on 16 vCPUs (AMD EPYC, Intel Xeon).", "RPBE, BEEF-vdW and r²SCAN+rVV10 single points on a slab in VASP, 3 runs (54 atoms): 1,260 to 1,650 s each on 16 vCPUs (AMD EPYC, Intel Xeon).", "rev-vdW-DF2 test for spin in VASP, 3 runs (54 atoms): 632 to 876 s each on 16 vCPUs (AMD EPYC, Intel Xeon)."]}